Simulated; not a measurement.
{"formula": "Sr3MgGe2O8", "space_group": "C2/c", "property": "lattice thermal conductivity", "of": {"temperature_K": 300}, "method": {"name": "the phonons' Boltzmann equation with three-phonon, four-phonon and isotope scattering, and wave-like tunnelling between branches, on forces from r²SCAN", "program": "The DFT code, phono3py 4.13 and FourPhonon 1.3, with our own scripts for the force constants", "known_error": "In our test of r²SCAN near 300 K on 7 crystals with such strongly damped phonons, it was typically a factor of 1.4 from the measured value, and mostly too low."}, "notes": ["The crystal is taken as perfectly ordered, and any mixing of its elements on one kind of site, as in a solid solution, would usually lower the conductivity, and greatly if their masses differ widely.", "The conductivity is a mean over directions, for the perfect lattice as it is at 0 K, whether or not that survives to this temperature.", "The force constants were fitted to the forces in 70 randomly displaced supercells, with Born charges found by perturbation theory with r²SCAN.", "The strongest bonds set the cubic forces' share, which says little of a loosely held atom.", "The carriers' medians are weighted by the heat that each mode carries, and that of the free path needn't be the product of the other two. These medians follow whichever modes still carry the heat, so more scattering can raise them.", "Branches are counted from the lowest at each wavevector.", "The phonons' mesh has 210 wavevectors, and a listed mode's share of the heat is that of all its equivalent wavevectors together. The modes nearest Γ also stand for the longer waves that the mesh misses, so their shares, and those of the lowest frequencies, depend on the mesh. The four-phonon rates are sampled at random, so the lifetime and share of a mode that is scattered mostly that way can be far off.", "Tunnelling between branches is in the conductivity, and is left out of the shares of the heat and of the medians.", "An element's sites are numbered in the order in which the structure lists them.", "Wavevectors q are in the reciprocal axes of the conventional cell.", "The remaining notes are on the crystal's structure and ground state.", "The gap in r²SCAN is typically 20 to 30% too narrow, by our tests."], "caution": "Some of these results are doubtful; see the notes after them.", "structure": {"cell": {"a": 9.614, "b": 5.608, "c": 14.072, "beta": 90.97}, "sites": [["Sr", "4e", 0, 0.0624, 0.25], ["Sr", "8f", 0.1732, 0.4804, 0.5846], ["Mg", "4a", 0, 0, 0], ["Ge", "8f", 0.1592, 0.4819, 0.8616], ["O", "8f", 0.0609, 0.2234, 0.8812], ["O", "8f", 0.0748, 0.2878, 0.4259], ["O", "8f", 0.1784, 0.4051, 0.2484], ["O", "8f", 0.1826, 0.0507, 0.075]], "relaxed_in": "r²SCAN", "starting_structure": "a guess, made by putting other elements into another crystal's structure, and relaxing or resizing it with learned potentials"}, "values": {"conductivity_W_per_m_K": 1.6, "conductivity_by_axis_W_per_m_K": {"a": 1.6, "b": 1.4, "c": 1.7}, "principal_conductivities_W_per_m_K": [1.4, 1.5, 1.8], "isotopically_pure_conductivity_W_per_m_K": 1.6, "conductivity_in_100_nm_grains_W_per_m_K": 1.4, "conductivity_by_axis_within_one_100_nm_grain_W_per_m_K": {"a": 1.4, "b": 1.3, "c": 1.5}, "frequency_below_which_heat_is_carried_in_100_nm_grains_cm-1": {"50%": 69, "90%": 346}, "percent_of_heat_by_the_lowest_three_branches_in_100_nm_grains": 41, "lattice_thermal_diffusivity_mm2_per_s": 0.65, "isochoric_heat_capacity_MJ_per_m3_K": 2.41, "heat_carriers": {"median_free_path_nm": 4.8, "median_speed_km_per_s": 2.3, "median_lifetime_ps": 1.9, "percent_of_heat_capacity_that_carries_half_the_heat": 0.7}, "frequency_below_which_heat_is_carried_cm-1": {"50%": 57, "90%": 319}, "percent_of_heat_by_frequency_cm-1": {"0 to 50": 39, "50 to 100": 28, "100 to 150": 8, "150 to 200": 9, "200 to 250": 3, "250 to 300": 1, "300 to 350": 3, "350 to 400": 3, "400 to 450": 2, "over 450": 3}, "percent_of_heat_by_branch": {"1": 18, "2": 20, "3": 9, "4": 4, "5": 11, "6": 1, "7 to 84": 36}, "modes_that_carry_the_most_heat": [{"branch": 5, "at": "q = (0, 0, 1/3)", "equivalent_wavevectors": 2, "frequency_cm-1": 51, "speed_km_per_s": 5.8, "lifetime_ps": 6.9, "percent_of_heat": 5.2}, {"branch": 2, "at": "q = (0, 0, 1/3)", "equivalent_wavevectors": 2, "frequency_cm-1": 25, "speed_km_per_s": 3.1, "lifetime_ps": 22, "percent_of_heat": 4.7}, {"branch": 1, "at": "q = (0, 0, 1/3)", "equivalent_wavevectors": 2, "frequency_cm-1": 24, "speed_km_per_s": 2.9, "lifetime_ps": 21, "percent_of_heat": 3.9}, {"branch": 1, "at": "q = (1/5, 0, 0)", "equivalent_wavevectors": 2, "frequency_cm-1": 21, "speed_km_per_s": 2.9, "lifetime_ps": 26, "percent_of_heat": 3.8}, {"branch": 2, "at": "q = (1/5, 0, 0)", "equivalent_wavevectors": 2, "frequency_cm-1": 23, "speed_km_per_s": 3.2, "lifetime_ps": 17, "percent_of_heat": 3.0}, {"branch": 2, "at": "q = (0, 1/7, 0)", "equivalent_wavevectors": 2, "frequency_cm-1": 30, "speed_km_per_s": 3.2, "lifetime_ps": 10, "percent_of_heat": 2.4}, {"branch": 3, "at": "q = (0, 1/7, 0)", "equivalent_wavevectors": 2, "frequency_cm-1": 50, "speed_km_per_s": 5.1, "lifetime_ps": 4.0, "percent_of_heat": 2.4}, {"branch": 1, "at": "q = (0, 1/7, 1/3)", "equivalent_wavevectors": 4, "frequency_cm-1": 36, "speed_km_per_s": 2.9, "lifetime_ps": 6.9, "percent_of_heat": 2.2}], "heat_capacity_weighted_anharmonic_linewidth_percent_of_frequency": 5.5, "cubic_forces_at_classical_thermal_displacements_percent_of_harmonic": 16, "four_phonon_percent_of_heat_carrying_phonons_scattering": 18, "tunnelling_percent_of_conductivity": 41}, "ground_state": {"method": "r²SCAN", "program": "dft", "energy_above_hull_meV_per_atom": 1, "magnetic_order": "none"}, "notes_on_the_results": {"notes": ["The direction of the lowest principal value lies along b.", "The conductivity would be 15% higher without four-phonon scattering, and unchanged in the relaxation-time approximation.", "Our own correction for the longest sound waves, which phono3py's mesh samples poorly, gives 10% of the conductivity.", "The grains' walls are taken to scatter every phonon. The conductivity in grains includes 0.63 W/(m K) of tunnelling, which was calculated again with the walls' scattering added to the modes' widths. The values by axis within one grain include tunnelling.", "Tunnelling isn't calculated again for the mean values without four-phonon scattering and with one isotope of each element, but is held at 0.63 W/(m K).", "By the fitted force constants, the lowest optical mode at Γ is 55 cm⁻¹, moving the atoms mostly along a, with 49% of its kinetic energy on Sr (48% on Sr2), 23% on Ge and 22% on O (11% on O4); and the lowest mode of the waves that double the cell, at the zone-boundary point q = (1, 0, 0), is 26 cm⁻¹, with 78% of its kinetic energy on Sr (63% on Sr1 and 15% on Sr2) and 18% on O (13% on O3). Under 40 cm⁻¹ the fit can be off by tens of cm⁻¹, and can hide a weak instability. A mode can be low because its atoms are heavy, so these shares needn't show which atom is held most loosely.", "At 300 K its phonons are strongly damped. Heat then also shifts their frequencies, which is left out, and can change the value by a third or more.", "A separate calculation of its harmonic spectrum, by frozen waves, found no imaginary mode at its own wavevectors."]}, "run_times": {"this_property": ["Drawing of randomly displaced supercells: 3 s on 4 vCPUs (AMD EPYC).", "r²SCAN single point, 74 runs: from 7 s (84 atoms, 4 k-points) to 98 s (140 atoms, 2×2×2 k-mesh) on 16 vCPUs, summing to 27 min.", "r²SCAN DFPT permittivity and Born charges with their ground state (28 atoms, 32 k-points, further k-points of its own for the field's response): 38 s on 16 vCPUs (Intel Xeon).", "phono3py and FourPhonon, phonon Boltzmann transport with three-phonon scattering and randomly sampled four-phonon processes, after a fit of force constants to given forces (28 atoms, 210 three-phonon q-points): 15 min on 16 vCPUs (AMD EPYC).", "Together these used 11 vCPU-hours."]}}